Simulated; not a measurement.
{"formula": "Ti2Ag", "space_group": "I4/mmm", "property": "relaxed structure and ground state", "method": {"name": "LDA", "program": "dft", "in_general": "The crystal is relaxed with density functional theory in a plane-wave PAW code, using LDA, the local density approximation, with spin. DFT starts from a learned potential's guess (PET-MAD or PET-OMat) where that lies near the starting structure, and from the starting structure too where the guess goes far. A few collinear magnetic orders are tried wherever a moment survives, and the relaxation keeps the starting symmetry unless such an order lowers it. All this is at 0 K, for perfectly ordered crystals, without zero-point energy, spin–orbit coupling, a Hubbard U or long-range dispersion forces.", "caveats": ["Its PAW files were made for PBE, and in tests two programs' LDA formation energies typically differed by 0.01 eV per atom, and by 0.02 in oxides."]}, "values": {"volume_Å3_per_atom": 16.0, "density_g_per_cm3": 7.04, "formation_energy_eV_per_atom": -0.078, "band_gap_eV": 0.0, "magnetic_order": "none"}, "structure": {"cell": {"a": 2.847, "c": 11.85}, "sites": [["Ti", "4e", 0, 0, 0.3284], ["Ag", "2a", 0, 0, 0]], "relaxed_in": "LDA", "starting_structure": "a calculated one from the Materials Project", "before_relaxation": {"space_group": "I4/mmm", "cell": {"a": 2.945, "c": 11.824}, "sites": [["Ti", "4e", 0, 0, 0.3285], ["Ag", "2a", 0, 0, 0]]}}, "notes_on_the_results": {"notes": ["Relaxed Ti₂Ag: space group I4/mmm, 3 atoms in the primitive cell, 16.00 Å³ per atom, 7.04 g/cm³", "Neighbours: Ti has 8 Ti (4 at 2.74 and 4 at 2.85 Å) and 4 Ag at 2.86 Å [cuboctahedron]. Ag has 4 Ag at 2.85 Å and 8 Ti at 2.86 Å [cuboctahedron].", "Formation energy: −0.078 eV per atom, from ω-Ti (space group P6/mmm; LDA puts this form 24 meV per atom lower than hcp Ti) and fcc Ag (space group Fm-3m).", "Magnetism: no moments. No lower state came from starting with parallel spins.", "Band gap (LDA): none, so it is a metal. The density of states at the Fermi level, averaged over about 0.1 eV, is 0.77 per eV per atom."]}, "run_times": {"this_calculation": ["LDA single point, 4 runs (3 atoms): from 4 s (243 k-points, spin-polarised) to 5 s (675 k-points, spin-polarised, light settings) on 4 vCPUs, summing to 17 s.", "LDA relaxation, 2 runs (3 atoms): 11 s (800 k-points, 9 steps) and 15 s (4,608 k-points, 6 steps) on 4 vCPUs (AMD EPYC).", "LDA single point with band energies (3 atoms, 1,125 k-points, bands at 351 k-points): 8 s on 4 vCPUs (Intel Xeon).", "Together these used 3.4 vCPU-minutes."]}}